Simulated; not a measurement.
{"formula": "AgAlTe2", "space_group": "I-42d", "property": "band gap", "method": {"name": "HSE06, without phonons or spin–orbit coupling, but for the values that name the coupling", "program": "dft", "known_error": "In our tests on 80 compounds of Cu or Ag, HSE06 missed the measured gap by 0.35 eV on average, and was usually too narrow."}, "notes": ["The change that spin–orbit coupling makes to the gap is from HSE06 made self-consistent with it."], "values": {"band_gap_eV": 2.12, "gap_type": "direct", "valence_top_at": "Γ", "conduction_bottom_at": "Γ", "least_direct_gap_eV": 2.12, "band_gap_with_spin_orbit_eV": 1.92, "least_direct_gap_with_spin_orbit_eV": 1.92}, "measured": ["The measured band gap is 2.27 eV, at room temperature, taken here to be of the form with space group I-42d (quoted by Uruno, thesis, 2017).", "A measured gap includes the effects of vibrations and of spin–orbit coupling, which usually narrow it, and an optical one is lower again by the exciton's binding. Where the gap is indirect, a value that isn't said to be direct or indirect may be the lowest direct gap.", "Measured: band gap 2.27 eV (chalcopyrite, direct).", "Measured: band gap 2.2 eV (chalcopyrite).", "Measured: band gap 2.27 eV.", "Measured: band gap 2.27 eV (chalcopyrite, 300 K)."], "structure": {"cell": {"a": 6.346, "c": 12.017}, "sites": [["Ag", "4a", 0, 0, 0], ["Al", "4b", 0, 0, 0.5], ["Te", "8d", 0.2708, 0.25, 0.125]], "relaxed_in": "r²SCAN+rVV10", "starting_structure": "a measured one from the Crystallography Open Database"}, "ground_state": {"method": "r²SCAN+rVV10", "program": "dft", "energy_above_hull_meV_per_atom": 0, "band_gap_eV": 1.71, "band_gap_with_spin_orbit_eV": 1.55, "magnetic_order": "none"}, "run_times": {"this_property": ["HSE06 single point with band energies, 2 runs (8 atoms): 16 s (16 k-points, bands at 1 k-point) and 80 s (75 k-points, bands at 4 k-points) on 16 vCPUs.", "HSE06+SOC single point with band energies (8 atoms, 16 k-points, bands at 1 k-point): 72 s on 16 vCPUs (AMD EPYC).", "Together these used 45 vCPU-minutes."]}}